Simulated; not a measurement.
{"formula": "GaAlSb2", "space_group": "R3m", "property": "point defect", "of": {"defect": "Si on Ga's site"}, "method": {"name": "HSE06 supercell at one k-point, with the atoms held where r²SCAN+rVV10 left them after a search in PBEsol, and corrected for its size", "program": "VASP 6.6.1, with our DFT code for the band gap and the permittivities, and pydefect 0.10.1 for the correction", "known_error": "Twenty donors' levels were 0.13 eV from measured ones on average, but the eight deeper than 0.1 eV were 0.3 off and the worst 1.2."}, "notes": ["Charges from +1 to −1 were calculated, in a supercell of 48 atoms whose images lie 11.5 Å apart. There, at one mean-value k-point, away from Γ, VASP relaxed ten defect structures with PBEsol, and then, with r²SCAN+rVV10, the best at each charge that the defect held. A relaxation stops, often at its first step in the second functional, once it is predicted to gain under 4 meV more in the first or 8 meV in the second, and that gain is counted. One that runs out of steps may have up to 50 meV left. The size correction (after Kumagai and Oba) uses a static permittivity of 13.6 to 13.8 by axis.", "Only the nearest neighbours are listed, so longer bonds may be left out.", "A shallow level's depth isn't the hybrid's own, since the model takes its mass and permittivity from the study in r²SCAN.", "The remaining notes are on the crystal's structure and ground state.", "Without spin–orbit coupling, a narrow gap in r²SCAN+rVV10 of a compound of Sb, Te, Hg or Tl can be too wide as well as too narrow.", "With spin–orbit coupling a gap in r²SCAN+rVV10 is usually too narrow, so it needn't be nearer the real one than the gap without."], "structure": {"cell": {"a": 4.338, "c": 21.234}, "sites": [["Ga", "3a", 0, 0, 0], ["Al", "3a", 0, 0, 0.4997], ["Sb", "3a", 0, 0, 0.1246], ["Sb", "3a", 0, 0, 0.6253]], "relaxed_in": "r²SCAN+rVV10", "starting_structure": "a calculated one from the Materials Project"}, "values": {"host_band_gap_eV": 1.05, "stable_charges": [1, 0], "transition_levels": [{"charges": "+1/0", "above_valence_band_eV": 1.05, "below_conduction_band_eV": 0.0, "kind": "shallow donor"}]}, "ground_state": {"method": "r²SCAN+rVV10", "program": "our DFT code", "energy_above_hull_meV_per_atom": 3, "magnetic_order": "none"}, "notes_on_the_results": {"notes": ["VASP then ran HSE06 on three of the defect's structures and on the perfect cell, with the atoms held. Those are the states that were stable in r²SCAN or might become so, and the hybrid hasn't tested any other charge. The valence-band top is the perfect cell's highest level, moved by r²SCAN's step from its k-point to the true top, and the gap of 1.0 eV is HSE06's by our DFT code. These values leave out spin–orbit coupling, which narrows the ground state's gap by 0.21 eV.", "As the Fermi level rises through the gap, the defect's charge goes from +1 to 0. (+1/0) is shallow: no deeper state of its electron was found, and a hydrogen-like model with a calculated band mass of 0.09 free-electron masses binds it by under 0.01 eV. No negative state was found to be stable in the gap (though the crossing (+1/−1) lies only 0.38 eV inside the conduction band).", "Counting from the valence-band top, the study from r²SCAN+rVV10's energies, in the same gap, has (+1/0) shallow, under 0.01 eV from the conduction-band bottom by a hydrogen-like model.", "At a charge of +1, it has 4 Sb at 2.62 Å, where Ga had 4 Sb at 2.65 Å."]}, "run_times": {"this_property": ["Our DFT code, r²SCAN single point, 2 runs (4 atoms): 5 s (108 k-points) and 8 s (392 k-points) on 4 vCPUs (AMD EPYC).", "Our DFT code, r²SCAN single point with band energies, 4 runs (4 atoms, 196 k-points): from 6 s (bands at 4 k-points) to 12 s (bands at 98 k-points) on 4 vCPUs, summing to 32 s.", "Our DFT code, HSE06 single point with band energies (4 atoms, 108 k-points, bands at 1 k-point): 20 s on 16 vCPUs (AMD EPYC).", "Our DFT code, r²SCAN DFPT Γ-point phonons, permittivity and Born charges with their ground state (4 atoms, 392 k-points, further k-points of its own for the field's response): 2.6 min on 4 vCPUs (Intel Xeon 6975P-C).", "pydefect, finite-size charge corrections, 11 runs: 2 to 3 s each on 4 vCPUs, summing to 23 s.", "Its runs, timed or not, include those on the perfect crystal, and the semilocal search for the defect's structures."]}}